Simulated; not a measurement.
{"formula": "Y4C2Se", "space_group": "R-3m", "property": "one free layer's structure and bands, and the energy to peel it off the crystal", "method": {"name": "r²SCAN+rVV10", "program": "dft", "known_error": "Layers with moments or a Hubbard U are all but untested against measurement, and in our tests of r²SCAN+rVV10 on others its exfoliation energies lay within the wide scatter of measurements for three crystals and 35% under the one measurement for a fourth, and of gapless layers only graphene has been compared, whose work function it put 0.3 eV too low."}, "notes": ["Those differ slightly, which adds to the error of any difference between the runs, and can by itself fail a check.", "The layer's values leave out spin–orbit coupling.", "r²SCAN can give a metal moments that the real one lacks, so the layer's may be false, and so may the bands that it has with them.", "The layer was relaxed with about 14 Å of vacuum between its images, keeping its symmetry, and wasn't tested for distortions or unstable vibrations. Its cell is converged to about 0.3% by its stress, with any steps made between relaxations in fixed cells.", "The space group and the ground state are the bulk crystal's, as are the sizes of the errors in the later notes, though their warnings about the method hold for the layer too."], "caution": "Some of these results are doubtful; see the notes after them.", "values": {"exfoliation_energy_meV_per_Å2": 105.3, "exfoliation_energy_meV_per_atom": 178, "exfoliation_energy_from_a_better_stacking_meV_per_Å2": 114.5, "layer_band_gap_eV": 0.0, "layer_states_at_fermi_level_per_eV_per_atom": 0.67, "layer_work_function_eV": 3.72, "layer_magnetic_order": "ferromagnetic", "layer_net_moment_μB_per_formula_unit": 1.58, "layer_thickness_between_outermost_nuclei_Å": 9.15, "layer_strain_when_freed_percent": 0.0, "layer_spacing_in_the_crystal_Å": 12.81, "shortest_contact_between_layers_Å": 4.2}, "structure": {"free_layer": {"layer_group_in_its_standard_setting": "p-3m1", "cell": {"a": 3.693, "b": 3.693, "gamma": 120.0}, "columns": ["element", "x", "y", "height_Å"], "atoms": [["Y", 0.0, 0.0, -4.577], ["Y", 0.3333, 0.6667, -1.927], ["Y", 0.6667, 0.3333, 1.927], ["Y", 0.0, 0.0, 4.577], ["C", 0.6667, 0.3333, -3.336], ["C", 0.3333, 0.6667, 3.336], ["Se", 0.0, 0.0, 0.0]], "relaxed_in": "r²SCAN+rVV10"}, "bulk_crystal": {"cell": {"a": 3.693, "c": 38.429}, "sites": [["Y", "6c", 0, 0, 0.1196], ["Y", "6c", 0, 0, 0.2831], ["C", "6c", 0, 0, 0.4199], ["Se", "3a", 0, 0, 0]], "relaxed_in": "r²SCAN+rVV10", "starting_structure": "a calculated one from the Alexandria database"}}, "ground_state": {"method": "r²SCAN+rVV10", "program": "dft", "energy_above_hull_meV_per_atom": 26, "magnetic_order": "none"}, "notes_on_the_results": {"notes": ["By an estimate from runs of rigid layers, the crystal would gain 9.2 meV/Å² by sliding its layers to another stacking.", "Unlike the crystal, the free layer has moments, from a start with parallel spins, which alone was tried.", "The shortest contact between the crystal's layers is Y–Y, which may be partly a chemical bond, unlike those in the van der Waals crystals of our tests."]}, "run_times": {"this_property": ["r²SCAN+rVV10 single point, 15 runs (7 atoms, 1,350 k-points): 8 to 35 s each on 16 vCPUs (AMD EPYC), summing to 5.6 min.", "r²SCAN+rVV10 single point, 3 runs (7 atoms, 225 k-points, spin-polarised, cell with vacuum): 15 to 23 s each on 4 vCPUs (AMD EPYC), summing to 55 s.", "r²SCAN+rVV10 single point (7 atoms, 225 k-points, cell with vacuum): 16 s on 4 vCPUs (AMD EPYC).", "r²SCAN+rVV10 relaxation in a fixed cell, 2 runs (7 atoms, 225 k-points, spin-polarised, cell with vacuum): 13 s (5 steps) and 14 s (4 steps) on 16 vCPUs (AMD EPYC).", "r²SCAN+rVV10 single point with band energies (7 atoms, 225 k-points, bands at 107 k-points, spin-polarised, cell with vacuum): 21 s on 16 vCPUs (AMD EPYC).", "Together these used 1.8 vCPU-hours."]}}